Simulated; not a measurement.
{"formula": "Pd8Sb2As", "space_group": "C2/m", "property": "plasma frequency and Fermi velocity", "method": {"name": "r²SCAN", "program": "The DFT code and BoltzTraP2 26.3.1", "known_error": "In our tests on 28 metals, its plasma frequencies missed the measured ones by 13% in the median and were mostly too high, most of all in the magnets Fe and FeSn, at 1.7 and 2.6 times the measured."}, "notes": ["BoltzTraP2 interpolated the bands from 814 irreducible k-points. The sums over the Fermi surface are at 300 K, without spin–orbit coupling. The plasma frequency is Drude's, unscreened. All electrons are taken to have one mean free path λ, which isn't calculated. Correlations that make electrons heavier are left out."], "structure": {"cell": {"a": 14.514, "b": 4.32, "c": 6.224, "beta": 111.7}, "sites": [["Pd", "4i", 0.0928, 0, 0.4264], ["Pd", "4i", 0.1608, 0, 0.9383], ["Pd", "4i", 0.3075, 0, 0.7303], ["Pd", "4i", 0.4777, 0, 0.2025], ["Sb", "4i", 0.323, 0, 0.3231], ["As", "2a", 0, 0, 0]], "relaxed_in": "r²SCAN", "starting_structure": "a calculated one from the Alexandria database"}, "values": {"plasma_frequency_eV": 4.18, "rms_fermi_velocity_1e5_m_per_s": 6.15, "resistivity_times_mean_free_path_1e-16_ohm_m2": 18.0, "lowest_plasma_frequency_eV": 3.07, "highest_plasma_frequency_eV": 4.64, "resistivity_times_mean_free_path_along_best_axis_1e-16_ohm_m2": 13.9, "resistivity_times_mean_free_path_along_worst_axis_1e-16_ohm_m2": 31.2}, "ground_state": {"method": "r²SCAN", "program": "dft", "energy_above_hull_meV_per_atom": 26, "magnetic_order": "none"}, "notes_on_the_results": {"notes": ["The plasma frequency is 3.07 eV at 2° from the normal to the bc plane and 4.64 across that direction, with a root mean square of 4.18. On their own k-mesh, these sums have 0.29 states per eV and atom at the Fermi level.", "The resistivity times λ is 13.9 × 10⁻¹⁶ Ω m² at 3° from c, 16.0 along b and 31.2 at 3° from the normal to the bc plane, with a harmonic mean of 18.0."]}, "run_times": {"this_property": ["r²SCAN single point with band energies, 5 runs (11 atoms, 243 k-points): from 11 s (bands at 121 k-points) to 31 s (bands at 320 k-points) on 16 vCPUs (AMD EPYC), summing to 1.9 min.", "BoltzTraP2, band interpolation and Boltzmann transport, 3 runs (11 atoms, 6 bands): from 5 s (121 irreducible k-points) to 7 s (814 irreducible k-points) on 4 vCPUs (AMD EPYC), summing to 17 s.", "Together these used 32 vCPU-minutes."]}}